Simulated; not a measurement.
{"formula": "C11H15NO5", "space_group": "P-1", "property": "effective masses", "method": {"name": "r²SCAN+rVV10 without spin–orbit coupling or phonons, as the bare bands' conductivity masses, averaged over each edge's carriers at 300 K", "program": "The DFT code and BoltzTraP2 26.3.1"}, "notes": ["A carrier's mass is the harmonic mean over directions.", "The distance to the next band is the least at one k-point, among the states within 0.1 eV of the edge.", "A density-of-states mass gives the effective density of states at 300 K, and can lie under the conductivity mass where a band isn't parabolic.", "Values are capped at 50 mₑ. A heavier mass is only rough, and the interpolation's noise can make it far too light.", "Coordinates of k are in the reciprocal axes of the conventional cell.", "The remaining notes are on the crystal's structure and ground state.", "In a crystal of molecules, the gap in r²SCAN+rVV10 was typically 35 to 45% narrower than by G₀W₀ in our tests."], "structure": {"cell": {"a": 6.116, "b": 7.098, "c": 13.371, "alpha": 77.8, "beta": 77.42, "gamma": 82.24}, "sites": [["C", "2i", 0.0485, 0.1726, 0.0909], ["C", "2i", 0.0455, 0.2784, 0.4088], ["C", "2i", 0.1397, 0.0283, 0.172], ["C", "2i", 0.1626, 0.2064, 0.9922], ["C", "2i", 0.1597, 0.6521, 0.0687], ["C", "2i", 0.1778, 0.674, 0.627], ["C", "2i", 0.2775, 0.4707, 0.6142], ["C", "2i", 0.2672, 0.6704, 0.7968], ["C", "2i", 0.2823, 0.6837, 0.9729], ["C", "2i", 0.3371, 0.8276, 0.5731], ["C", "2i", 0.4675, 0.8837, 0.2317], ["H", "2i", 0.019, 0.2788, 0.4922], ["H", "2i", 0.1194, 0.1351, 0.3952], ["H", "2i", 0.1631, 0.3843, 0.3662], ["H", "2i", 0.169, 0.3636, 0.664], ["H", "2i", 0.2262, 0.5999, 0.1391], ["H", "2i", 0.2602, 0.9696, 0.5879], ["H", "2i", 0.2912, 0.4576, 0.5331], ["H", "2i", 0.3316, 0.142, 0.9684], ["H", "2i", 0.3715, 0.8311, 0.4892], ["H", "2i", 0.3845, 0.9042, 0.31], ["H", "2i", 0.3573, 0.0868, 0.7837], ["H", "2i", 0.4444, 0.4414, 0.6331], ["H", "2i", 0.4542, 0.7364, 0.2233], ["H", "2i", 0.4636, 0.6618, 0.9565], ["H", "2i", 0.4963, 0.7962, 0.5998], ["O", "2i", 0.0265, 0.9277, 0.2441], ["O", "2i", 0.0738, 0.3141, 0.9114], ["O", "2i", 0.1124, 0.6844, 0.739], ["O", "2i", 0.3645, 0.0216, 0.1558], ["O", "2i", 0.4617, 0.6007, 0.779], ["N", "2i", 0.1773, 0.7465, 0.8858]], "relaxed_in": "r²SCAN+rVV10", "starting_structure": "a measured one from the Crystallography Open Database"}, "values": {"electron_mass_mₑ": 13, "electron_masses_by_direction_mₑ": {"at 6° from b": 4.9, "at 2° from a": 49, "normal to the ab plane": "over 50"}, "electron_density_of_states_mass_mₑ": 12, "effective_density_of_conduction_states_at_300_K_per_cm3": 1e+21, "conduction_bottom_at": "zone-boundary point k = (0, 0, 0.5)", "distance_to_the_next_conduction_band_eV": 0.15, "hole_mass_mₑ": 4.9, "hole_masses_by_direction_mₑ": {"along b": 1.7, "at 8° from a": "over 50", "normal to the ab plane": "over 50"}, "hole_density_of_states_mass_mₑ": 7.6, "effective_density_of_valence_states_at_300_K_per_cm3": 5.2e+20, "valence_top_at": "zone-boundary point k = (0, 0, 0.5)", "distance_to_the_next_valence_band_eV": 0.42}, "ground_state": {"method": "r²SCAN+rVV10", "program": "dft", "energy_above_hull_meV_per_atom": 234, "magnetic_order": "none"}, "notes_on_the_results": {"notes": ["Electrons, whose edge lies at the zone-boundary point k = (0, 0, 0.5): 4.90 mₑ at 6° from b, 49.2 at 2° from a and 3700 normal to the ab plane, with a harmonic mean of 13.3. Their density-of-states mass, with all bands and valleys, is 11.8 mₑ. At the edge's own wavevector, the next band lies 0.35 eV higher. Among the states within 0.1 eV of the edge, that vertical distance falls to about 0.15 eV.", "Holes, whose edge lies at the zone-boundary point k = (0, 0, 0.5): 1.67 mₑ along b, 87 at 8° from a and 2600 normal to the ab plane, with a harmonic mean of 4.90. Their density-of-states mass, with all bands and valleys, is 7.57 mₑ. At the edge's own wavevector, the next band lies 0.58 eV lower. Among the states within 0.1 eV of the edge, that vertical distance falls to about 0.42 eV.", "The remaining notes are on the crystal's structure and ground state.", "Its volume ends 5% smaller than in the measured structure from which it began. The calculation leaves out thermal and zero-point expansion."], "on_the_method": {"known_error": "We have no test on crystals of molecules or on bands as narrow as its electrons' and holes', whose masses depend strongly on the functional, and whose real carriers often hop as small polarons."}}, "run_times": {"this_property": ["r²SCAN+rVV10 single point with band energies, 5 runs (64 atoms, 24 k-points): from 12 s (bands at 1 k-point) to 1.9 min (bands at 320 k-points) on 16 vCPUs, summing to 3.7 min.", "BoltzTraP2, band interpolation and Boltzmann transport (64 atoms, 4 bands, 322 irreducible k-points): 3 s on 4 vCPUs (AMD EPYC).", "Together these used 59 vCPU-minutes."]}}